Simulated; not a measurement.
{"formula": "Ag3(PF6)F2", "space_group": "C222", "property": "Pockels effect", "method": {"name": "r²SCAN perturbation theory for χ⁽²⁾, the Raman tensors and the Born charges, and r²SCAN+rVV10 finite displacements for the vibrations at Γ, in a clamped cell at 0 K and at low optical frequency", "program": "The DFT code, with our own scripts for combining those by Veithen, Gonze and Ghosez's formula", "known_error": "In our tests of χ⁽²⁾, from which the electrons' part follows, on 17 crystals with gaps over 1.5 eV in r²SCAN, a main entry was typically 15% from the one measured with infrared light and at worst 3 times it, in NaNO₂, and small entries were far rougher."}, "notes": ["The electrons' response keeps r²SCAN's own gap, which is about 1.8 eV on its k-mesh, though a mesh can miss the band edges. The electrons' part of r doesn't rest on the vibrations, and is given for its own best directions.", "The remaining notes are on the crystal's structure and ground state.", "r²SCAN+rVV10 puts Cu's and Ag's filled d levels too high, so such a compound's gap is typically 1 to 2 eV too narrow, and can close."], "caution": "The crystal's structure or ground state is in some doubt; see the notes after the results.", "values": {"largest_r_pm_per_V": null, "largest_n3r_pm_per_V": null, "largest_n3r_over_the_permittivity_along_the_field_pm_per_V": null, "largest_electrons_part_pm_per_V": 0.17, "refractive_indices_for_light_polarised": {"along a": 1.583, "along b": 1.574, "along c": 1.594}}, "structure": {"cell": {"a": 5.476, "b": 7.433, "c": 8.818}, "sites": [["Ag", "2a", 0, 0, 0], ["Ag", "4k", 0.25, 0.25, 0.7929], ["P", "2d", 0, 0, 0.5], ["F", "4g", 0, 0.2865, 0], ["F", "4h", 0, 0.2149, 0.5], ["F", "8l", 0.2099, -0.0032, 0.6307]], "relaxed_in": "r²SCAN+rVV10", "starting_structure": "a calculated one from the Alexandria database"}, "ground_state": {"method": "r²SCAN+rVV10", "program": "dft", "energy_above_hull_meV_per_atom": 115, "magnetic_order": "none"}, "notes_on_the_results": {"notes": ["No r is given. A vibration at Γ is imaginary, at 55i cm⁻¹, so in r²SCAN+rVV10 the crystal would distort, unless zero-point motion or heat holds it. The ions' response is given only at a minimum. That vibration's kinetic energy is 83% F and 17% Ag. Moving the atoms along the vibration at 55i cm⁻¹ would lower the space group to C2.", "The remaining notes are on the crystal's structure and ground state.", "The crystal's relaxation moved far from the starting structure.", "The crystal's strongest bonds, judged by their lengths, formed layers before its relaxation, and now form a three-dimensional network."]}, "run_times": {"this_property": ["r²SCAN DFPT Raman tensors and χ⁽²⁾ with their ground state (12 atoms, 75 k-points, further k-points of its own for the field's response): 2.5 min on 16 vCPUs (AMD EPYC).", "r²SCAN+rVV10 finite-difference Γ-point phonons with their ground state (12 atoms, 96 k-points): 70 s on 16 vCPUs (AMD EPYC).", "r²SCAN DFPT permittivity and Born charges with their ground state (12 atoms, 96 k-points, further k-points of its own for the field's response): 26 s on 16 vCPUs (AMD EPYC).", "Together these used 65 vCPU-minutes."]}}